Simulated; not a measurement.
{"material": "amorphous SiO₂/largely crystalline HfO₂ with an oxide layer of 50% Dy and 50% Lu", "family": "dipole layers between amorphous silica and largely crystalline hafnia", "design": {"dopant": "Lu", "codopant": "Dy", "share": 50}, "added_cations_1e14_per_cm2": {"Dy": 3.63, "Lu": 3.63}, "method": "Learned potentials made this structure. NEP89 quenched the two films, and PET-MAD relaxed them, and then, with every mass set to 25 u, melted the middle of the stack at 5000 K, held it at 3200 K for 4.5 ps, cooled it to 1400 K in 9 ps and then to 100 K, and relaxed it. r²SCAN in our DFT code at 500 eV (PAW, Γ point, dipole correction) then relaxed it for up to 12 steps, towards 0.12 eV/Å. Atoms tagged 0 stayed where the potentials put them, and those tagged 2 moved as one body. The undoped stacks' and crystalline oxides' values were calculated beforehand in our DFT code, with the same PAW files. A threshold shift is the vacuum step of a blank, which is the same stack with a layer of HfO₂, less this stack's. The learned potential is poor for open 4f shells, so it melted Y in place of Dy, and only the DFT relaxation tells the two apart. There Dy is trivalent, with its 4f electrons held in the core, so their levels are left out of the gap.", "check_against_measurements": "This method missed its check: for six elements, differences between mean shifts were 0.32 V off, where 0.25 was allowed and predicting no change gives 0.44. That supports a large change's direction, and not its size. The other quantities are unchecked. Measured with Dy alone, in other stacks: about −0.25 V from a 1 nm cap, of which an unknown share reached the interface (Van Elshocht et al., Journal of Vacuum Science and Technology B 27, 209, 2009). No measured shift was compared for Lu.", "limits": "There is no silicon channel, gate metal or fixed charge, and the layer was put at the interface by hand. The potentials have no explicit long-range electrostatics. PET-MAD's energies favour large dipoles more than r²SCAN's do, so it probably exaggerates differences between layers. The slab's free faces can set its gap. The melt's height is fixed by an assumed volume for each oxide, which the added thickness mostly repeats.", "note": "This is one small glass. Its step scatters from glass to glass by 0.6 to 1.2 V, depending on the layer, so only the mean of many is a prediction. A state's shares are as our DFT code divides it among the atoms, and another division would give other shares.", "caution": "Some of these results are doubtful; see the notes after them.", "zero_of_the_shifts": "The blank only adds HfO₂ to HfO₂, which should shift nothing, yet its vacuum step lies 0.26 ± 0.05 V from that of the stack with no layer, for an unknown cause. So the zero of these shifts is unsure by about that much, and those from the blank were mostly more negative than the measured ones.", "threshold_shift_of_all_cells_V": {"mean": -0.386, "standard_error": 0.072, "cells": 128, "mean_from_the_stack_with_no_layer": -0.121}, "r2SCAN": {"vacuum_step_hafnia_less_silica_eV": -0.475, "slab_gap_eV": 4.243, "highest_filled_state_shares": {"O": 0.93, "Si": 0.0, "Hf": 0.05, "Dy": 0.0, "Lu": 0.02}, "lowest_empty_state_shares": {"O": 0.48, "Si": 0.04, "Hf": 0.44, "Dy": 0.02, "Lu": 0.02}, "threshold_shift_V": -1.151, "largest_force_left_eV_per_angstrom": 0.687, "dopants": {"Dy": {"effective_coordination_number": 5.31, "oxygen_bond_angstrom": 2.231, "share_of_its_oxygens_on_Si": 0.67, "share_of_its_oxygens_on_Hf": 0.28}, "Lu": {"effective_coordination_number": 5.83, "oxygen_bond_angstrom": 2.227, "share_of_its_oxygens_on_Si": 0.38, "share_of_its_oxygens_on_Hf": 0.57}}, "Si_O_Si_bridges": 41, "oxygens_on_one_Si": 14, "O_O_bonds": 0}, "structure_from_the_learned_potentials": {"cell_angstrom": [10.5, 10.5, 29.0], "elements": "O Si O O O O O O O O O O O Si Si Si O O Si Si O O O O Si Si O Si Si O Si O Si O O O O Si O Si Si O O O Si O O O O O Si O O O O O O O Si O Si O Si O O Si Si Si Si O O O O Hf O O O Hf O O O Hf O O Hf O O Hf Hf O O Hf O O O O Hf O O O O Hf Hf O Hf O Hf Hf O Hf O O O Hf O O Hf O O Hf O O O Hf Hf O Hf O O O O Hf Hf O O Hf O O O O O Hf O O O O O Dy Dy Dy O O O O Dy O Lu O O O Lu Lu Lu O", "tags": "10011000111011110011001000001110011011000111110101101001111000011100110012112122211122112221111112212122222121121222112122112111221221122111222111111111111111111111", "positions_angstrom": [[5.368, 9.582, 10.734], [8.002, 7.991, 6.066], [7.133, 3.147, 7.437], [7.748, 4.242, 9.654], [1.256, 7.006, 10.473], [8.863, 3.274, 5.529], [6.727, 7.056, 5.679], [1.797, 2.548, 8.516], [10.133, 7.48, 12.593], [4.923, 5.103, 13.01], [3.618, 7.857, 9.868], [3.029, 1.208, 6.602], [7.1, 9.434, 12.872], [6.389, 2.295, 11.303], [8.402, 3.575, 15.707], [1.547, 0.304, 11.122], [7.755, 9.486, 5.404], [6.931, 1.698, 5.18], [4.76, 4.955, 11.433], [3.534, 9.125, 14.485], [6.109, 5.636, 7.812], [7.339, 0.576, 7.54], [10.133, 3.185, 10.369], [2.779, 5.827, 8.417], [5.842, 5.8, 6.225], [6.678, 1.872, 8.307], [9.803, 2.257, 7.985], [6.895, 0.259, 5.981], [4.036, 9.408, 9.764], [0.971, 9.383, 11.731], [0.181, 8.024, 11.182], [10.271, 7.116, 8.197], [10.006, 3.238, 6.666], [2.96, 10.431, 10.405], [7.782, 2.906, 11.855], [5.298, 10.439, 5.984], [5.729, 5.74, 10.424], [8.75, 3.904, 10.928], [10.113, 4.796, 7.112], [2.876, 5.554, 6.818], [8.895, 7.682, 8.855], [6.856, 1.691, 9.882], [9.146, 5.1, 11.867], [2.271, 10.146, 14.398], [5.718, 9.998, 12.271], [7.644, 7.474, 14.622], [8.03, 8.326, 7.65], [3.268, 5.386, 10.934], [1.516, 6.285, 6.233], [4.582, 9.532, 13.324], [7.766, 9.065, 14.342], [4.183, 9.732, 8.149], [9.283, 9.698, 14.355], [0.881, 2.665, 6.017], [4.234, 6.1, 6.094], [9.542, 8.504, 10.112], [7.422, 10.05, 20.058], [5.102, 3.318, 11.231], [2.699, 6.519, 9.898], [3.01, 3.944, 6.624], [10.464, 6.344, 6.773], [6.355, 4.455, 5.409], [4.367, 0.51, 7.187], [9.36, 3.61, 14.355], [0.516, 0.776, 9.94], [6.832, 5.537, 9.277], [2.219, 2.569, 6.936], [7.271, 3.165, 5.824], [0.334, 2.215, 9.239], [7.861, 6.715, 9.548], [9.401, 7.14, 5.767], [5.075, 1.674, 8.09], [9.404, 4.08, 16.906], [9.169, 10.093, 23.392], [5.626, 9.863, 18.258], [4.138, 9.486, 16.001], [5.669, 8.63, 21.999], [9.123, 5.911, 19.724], [2.169, 0.853, 21.812], [2.17, 3.378, 22.001], [7.42, 0.887, 23.768], [7.368, 8.642, 18.667], [0.584, 1.701, 15.682], [9.676, 1.722, 18.004], [7.418, 7.511, 22.289], [3.918, 6.137, 23.76], [1.963, 7.386, 18.165], [3.992, 3.552, 17.5], [2.17, 10.095, 23.394], [3.92, 8.945, 23.82], [9.167, 0.847, 21.809], [5.826, 0.955, 19.701], [7.471, 2.032, 20.143], [0.521, 6.443, 15.058], [0.601, 9.436, 16.544], [7.363, 7.315, 20.19], [2.371, 5.756, 15.43], [3.92, 0.887, 23.764], [2.17, 8.628, 22.001], [4.299, 4.522, 15.644], [5.67, 6.104, 21.807], [2.142, 6.018, 19.641], [3.919, 2.262, 22.293], [9.169, 3.373, 22.004], [5.67, 4.846, 23.389], [7.416, 3.697, 23.819], [3.918, 7.514, 22.29], [0.433, 3.309, 17.922], [7.418, 8.945, 23.816], [3.939, 8.288, 17.927], [3.926, 1.621, 20.232], [0.421, 3.694, 23.819], [7.486, 4.859, 19.686], [5.67, 10.096, 23.392], [9.171, 8.624, 22.001], [0.417, 6.135, 23.769], [9.156, 0.775, 19.681], [3.949, 7.294, 19.911], [9.173, 6.097, 21.808], [2.088, 0.879, 19.705], [2.164, 6.102, 21.81], [3.92, 3.696, 23.818], [2.189, 4.149, 14.078], [0.267, 8.57, 18.348], [0.419, 7.508, 22.294], [7.413, 4.806, 15.326], [5.717, 5.762, 19.517], [2.86, 7.659, 14.301], [0.42, 8.944, 23.82], [7.419, 6.138, 23.76], [9.096, 7.324, 18.255], [2.169, 4.846, 23.392], [7.418, 2.26, 22.294], [0.403, 7.246, 20.195], [3.689, 4.697, 19.345], [0.42, 2.259, 22.293], [5.669, 3.379, 21.998], [0.405, 10.037, 19.707], [5.35, 2.05, 18.051], [8.894, 9.837, 18.032], [5.672, 0.853, 21.812], [9.17, 4.845, 23.392], [0.417, 0.885, 23.764], [2.011, 4.512, 17.037], [7.148, 9.884, 15.622], [0.372, 4.808, 19.316], [7.698, 2.106, 15.922], [9.077, 5.868, 13.865], [0.673, 8.561, 14.27], [0.664, 2.643, 13.755], [0.441, 2.096, 20.152], [3.985, 1.899, 15.751], [5.638, 4.731, 17.775], [2.764, 9.967, 18.371], [4.151, 3.266, 13.92], [3.825, 6.855, 16.537], [9.273, 0.487, 16.205], [5.921, 7.275, 17.998], [2.22, 2.131, 18.064], [5.799, 1.158, 12.329], [2.255, 0.537, 16.388], [5.709, 0.739, 16.399], [5.85, 6.001, 16.083], [1.655, 1.445, 12.235]]}, "structure_after_r2SCAN": {"cell_angstrom": [10.5, 10.5, 29.0], "elements": "O Si O O O O O O O O O O O Si Si Si O O Si Si O O O O Si Si O Si Si O Si O Si O O O O Si O Si Si O O O Si O O O O O Si O O O O O O O Si O Si O Si O O Si Si Si Si O O O O Hf O O O Hf O O O Hf O O Hf O O Hf Hf O O Hf O O O O Hf O O O O Hf Hf O Hf O Hf Hf O Hf O O O Hf O O Hf O O Hf O O O Hf Hf O Hf O O O O Hf Hf O O Hf O O O O O Hf O O O O O Dy Dy Dy O O O O Dy O Lu O O O Lu Lu Lu O", "tags": "10011000111011110011001000001110011011000111110101101001111000011100110012112122211122112221111112212122222121121222112122112111221221122111222111111111111111111111", "positions_angstrom": [[5.561, 9.589, 10.429], [8.002, 7.991, 6.066], [7.133, 3.147, 7.437], [7.89, 4.282, 9.657], [1.319, 7.065, 10.378], [8.863, 3.274, 5.529], [6.727, 7.056, 5.679], [1.797, 2.548, 8.516], [10.108, 7.379, 12.394], [5.01, 5.241, 13.045], [3.759, 7.788, 9.842], [3.029, 1.208, 6.602], [7.229, 9.364, 12.538], [6.359, 2.279, 11.331], [8.382, 3.655, 15.715], [1.65, 0.28, 11.066], [7.755, 9.486, 5.404], [6.931, 1.698, 5.18], [4.823, 5.028, 11.483], [3.606, 8.943, 14.02], [6.109, 5.636, 7.812], [7.339, 0.576, 7.54], [10.112, 2.924, 10.411], [2.779, 5.827, 8.417], [5.842, 5.8, 6.225], [6.678, 1.872, 8.307], [9.803, 2.257, 7.985], [6.895, 0.259, 5.981], [4.118, 9.348, 9.717], [0.948, 9.398, 11.652], [0.195, 8.04, 11.071], [10.271, 7.116, 8.197], [10.006, 3.238, 6.666], [3.073, 10.32, 10.452], [7.751, 2.907, 11.875], [5.298, 10.439, 5.984], [5.806, 5.67, 10.415], [8.798, 3.795, 10.928], [10.113, 4.796, 7.112], [2.876, 5.554, 6.818], [8.895, 7.682, 8.855], [6.855, 1.795, 9.875], [9.523, 4.72, 12.012], [2.407, 9.992, 13.838], [5.827, 9.889, 11.995], [7.447, 7.368, 14.311], [8.03, 8.326, 7.65], [3.328, 5.396, 10.942], [1.516, 6.285, 6.233], [4.703, 9.148, 12.859], [7.742, 8.936, 14.043], [4.183, 9.732, 8.149], [9.266, 9.468, 14.054], [0.881, 2.665, 6.017], [4.234, 6.1, 6.094], [9.552, 8.57, 10.036], [7.462, 10.203, 19.383], [5.092, 3.338, 11.376], [2.76, 6.52, 9.89], [3.01, 3.944, 6.624], [10.464, 6.344, 6.773], [6.355, 4.455, 5.409], [4.367, 0.51, 7.187], [9.563, 3.758, 14.582], [0.644, 0.644, 9.809], [6.89, 5.523, 9.257], [2.219, 2.569, 6.936], [7.271, 3.165, 5.824], [0.363, 2.096, 9.203], [7.878, 6.724, 9.575], [9.401, 7.14, 5.767], [5.075, 1.674, 8.09], [9.15, 4.291, 17.063], [9.189, 10.292, 22.725], [5.622, 10.005, 17.696], [4.243, 9.358, 15.471], [5.689, 8.828, 21.332], [9.065, 5.986, 19.042], [2.189, 1.051, 21.145], [2.19, 3.577, 21.333], [7.44, 1.086, 23.101], [7.381, 8.781, 17.956], [0.581, 1.513, 14.701], [9.865, 1.796, 17.329], [7.438, 7.71, 21.621], [3.937, 6.336, 23.092], [1.982, 7.612, 17.566], [4.024, 3.711, 17.332], [2.189, 10.294, 22.726], [3.94, 9.144, 23.152], [9.187, 1.046, 21.142], [5.87, 1.098, 19.069], [7.512, 2.186, 19.441], [0.468, 6.544, 14.93], [0.684, 9.574, 16.027], [7.38, 7.506, 19.515], [2.313, 5.809, 15.173], [3.939, 1.086, 23.096], [2.189, 8.827, 21.334], [4.05, 4.367, 15.39], [5.69, 6.303, 21.14], [2.106, 6.155, 18.967], [3.939, 2.461, 21.626], [9.189, 3.572, 21.336], [5.689, 5.045, 22.722], [7.436, 3.896, 23.151], [3.938, 7.712, 21.623], [0.44, 3.473, 17.696], [7.438, 9.144, 23.148], [3.982, 8.408, 17.378], [3.942, 1.911, 19.536], [0.44, 3.893, 23.151], [7.42, 5.011, 19.282], [5.69, 10.295, 22.725], [9.191, 8.823, 21.333], [0.436, 6.334, 23.101], [9.173, 0.894, 19.021], [3.978, 7.498, 19.318], [9.192, 6.296, 21.14], [2.147, 1.007, 19.038], [2.183, 6.3, 21.142], [3.94, 3.895, 23.151], [2.025, 4.295, 13.733], [0.245, 8.692, 17.809], [0.438, 7.706, 21.626], [7.418, 4.795, 15.101], [5.737, 5.996, 18.968], [2.859, 7.494, 13.918], [0.44, 9.143, 23.153], [7.438, 6.337, 23.093], [9.092, 7.433, 17.581], [2.189, 5.044, 22.724], [7.438, 2.459, 21.627], [0.402, 7.434, 19.524], [3.786, 4.896, 19.0], [0.439, 2.458, 21.625], [5.689, 3.578, 21.331], [0.452, 10.222, 19.118], [5.33, 2.158, 17.41], [8.974, 9.958, 17.445], [5.692, 1.052, 21.144], [9.189, 5.043, 22.725], [0.437, 1.084, 23.097], [1.952, 4.853, 17.022], [7.157, 9.827, 15.277], [0.368, 4.947, 19.083], [7.705, 2.151, 15.675], [9.131, 5.886, 13.874], [0.724, 8.567, 13.988], [0.463, 2.986, 13.12], [0.479, 2.303, 19.486], [4.028, 1.616, 14.906], [5.658, 4.855, 17.292], [2.878, 10.163, 17.768], [3.887, 3.221, 13.572], [3.822, 6.794, 16.158], [9.349, 0.574, 15.6], [5.947, 7.416, 17.34], [2.193, 2.279, 17.386], [5.81, 1.036, 12.212], [2.24, 0.628, 15.702], [5.737, 0.818, 15.816], [5.739, 5.998, 15.437], [1.77, 1.558, 11.999]]}, "notes_on_the_results": {"known_limit": "Where our DFT code holds a lanthanide's 4f shell in the core, it uses pslibrary's PAW files with an added f projector. That projector was set by agreement with VASP, so a repeat in VASP isn't wholly independent. "}, "run_times": ["melt and quench of 2 cells with the learned potential PET-MAD, 64 runs (164 atoms): 3,044 to 5,144 s each on 4 vCPUs (AMD EPYC).", "r²SCAN relaxation in our DFT code, 128 runs (164 atoms): 127 to 1,263 s each on 16 vCPUs (AMD EPYC, Intel Xeon).", "HSE06 single point in our DFT code, 4 runs (164 atoms): 567 to 900 s each on 16 vCPUs (AMD EPYC)."]}